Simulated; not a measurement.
{"formula": "CuBC4N4", "space_group": "P-43m", "property": "Seebeck coefficient against doping and temperature", "of": {"carriers": "electrons"}, "method": {"name": "Boltzmann equation at a constant relaxation time, on HSE06's bands with spin–orbit coupling, as our own script fitted them to its levels and r²SCAN's", "program": "The DFT code and BoltzTraP2 26.3.1", "known_error": "In our only tests with gaps over 1 eV in r²SCAN, on three oxides and TiCoSb, whose gaps reach 2.2 eV, it fell short of all 14 measured coefficients, typically by a third."}, "notes": ["BoltzTraP2 interpolated the bands from 61 k-points that symmetry leaves distinct, and misses further points near the edges by about 1 meV.", "Each mass is that of one parabolic band with as many electrons and the same conductivity or Seebeck coefficient.", "While one sign of carrier conducts, the coefficient depends on how the relaxation time changes with energy, and not on its length. The second set of values has scattering in proportion to the density of states, which in doped crystals missed measurements by more, nearly always falling short, and sometimes had the wrong sign.", "Doping only moves the Fermi level in the static crystal's bands, which is crude at 10²¹ per cm³. Phonon drag and polarons are left out, and whether the crystal can be so doped or so heated isn't calculated.", "The remaining notes are on the crystal's structure and ground state.", "The gap in r²SCAN is typically 20 to 30% too narrow, by our tests."], "caution": "Some of these results are doubtful; see the notes after them.", "values": {"net_doping_per_cm3": [1e+18, 1e+19, 1e+20, 1e+21], "seebeck_coefficient_microvolt_per_K": {"300 K": [-773, -575, -377, -185], "600 K": [-849, -650, -452, -256], "900 K": [-882, -683, -485, -287]}, "seebeck_coefficient_with_scattering_by_density_of_states_microvolt_per_K": {"300 K": [-744, -546, -349, -162], "600 K": [-830, -632, -434, -240], "900 K": [-873, -674, -476, -280]}, "conductivity_over_relaxation_time_1e18_per_ohm_m_s": {"300 K": [0.0074, 0.074, 0.73, 6.9], "600 K": [0.0065, 0.065, 0.65, 6.3], "900 K": [0.006, 0.06, 0.59, 5.9]}, "fermi_level_above_the_conduction_band_bottom_eV": {"300 K": [-0.18, -0.12, -0.06, 0.01], "600 K": [-0.4, -0.28, -0.16, -0.03], "900 K": [-0.64, -0.46, -0.28, -0.1]}, "conductivity_mass_in_electron_masses": {"300 K": [3.8, 3.8, 3.9, 4.1], "600 K": [4.4, 4.4, 4.4, 4.5], "900 K": [4.7, 4.7, 4.7, 4.8]}, "seebeck_mass_in_electron_masses": {"300 K": [8.7, 8.7, 8.7, 8.4], "600 K": [7.8, 7.8, 7.8, 7.7], "900 K": [6.7, 6.7, 6.7, 6.6]}, "highest_power_factor_over_relaxation_time_1e10_W_per_m_K2_s": {"300 K": 24, "600 K": 42, "900 K": 48}, "doping_at_that_power_factor_per_cm3": {"300 K": 1e+21, "600 K": 1e+21, "900 K": 1e+21}, "seebeck_coefficient_at_that_power_factor_microvolt_per_K": {"300 K": -185, "600 K": -256, "900 K": -287}, "gap_of_these_bands_eV": 4.75}, "structure": {"cell": {"a": 5.385}, "sites": [["Cu", "1a", 0, 0, 0], ["B", "1b", 0.5, 0.5, 0.5], ["C", "4e", 0.3303, 0.3303, 0.3303], ["N", "4e", 0.2067, 0.2067, 0.2067]], "relaxed_in": "r²SCAN", "starting_structure": "a measured one from the Crystallography Open Database"}, "ground_state": {"method": "r²SCAN", "program": "dft", "energy_above_hull_meV_per_atom": 492, "magnetic_order": "none"}, "notes_on_the_results": {"notes": ["The bands are r²SCAN's, corrected by a fit to HSE06's own levels at 54 k-points. Near the edges the fit misses a point that is left out of it by about 1 meV, on average.", "The bands have a gap of 4.75 eV, against a gap of 3.40 eV in r²SCAN with spin–orbit coupling.", "Within 0.3 eV of their bottom, the conduction bands have minima at a point near k = (0.15, 0.15, 0.15) (8 valleys) and at Γ (one valley, shared by 2 bands, 0.05 eV higher). Here k is in the reciprocal axes of the conventional cell. Valleys with a barrier of under 15 meV between them count as one.", "The highest power factor is sought among the dopings of 10¹⁷ to 10²¹ per cm³ that give the coefficient the carriers' own sign, and leave the Fermi level within 0.5 eV of the gap. At 300, 600 and 900 K it is still rising at one of those limits."]}, "run_times": {"this_property": ["r²SCAN+SOC single point with band energies, 3 runs (10 atoms, 54 k-points): from 11 s (bands at 4 k-points) to 20 s (bands at 19 k-points) on 4 vCPUs (AMD EPYC), summing to 44 s.", "r²SCAN+SOC single point with band energies (10 atoms, 54 k-points, bands at 86 k-points): 16 s on 16 vCPUs (AMD EPYC).", "Gaussian-process model of a hybrid's correction to the bands, 3 runs: 1 to 3 s each on 4 vCPUs (AMD EPYC), summing to 6 s.", "HSE06+SOC single point with band energies, 2 runs (10 atoms, 32 k-points, light settings): 70 s (bands at 20 k-points) and 1.7 min (bands at 28 k-points) on 16 vCPUs (AMD EPYC).", "BoltzTraP2, band interpolation and Boltzmann transport (10 atoms, 20 bands, 61 irreducible k-points): 9 s on 4 vCPUs (AMD EPYC).", "BoltzTraP2, band interpolation and search for valleys (10 atoms, 20 bands, 61 irreducible k-points): 4 s on 4 vCPUs (AMD EPYC).", "Together these used 55 vCPU-minutes."]}}